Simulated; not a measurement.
{"formula": "CaY2O4", "space_group": "Cmcm", "property": "point defect", "of": {"defect": "interstitial O"}, "method": {"name": "HSE06 supercell at one k-point, with the atoms held where r²SCAN left them after a search in PBEsol, and corrected for its size", "program": "VASP 6.6.1, with our DFT code for the band gap and the permittivities, and pydefect 0.10.1 for the correction"}, "notes": ["Charges from +2 to −2 were calculated, in a supercell of 70 atoms whose images lie 9.9 Å apart. There, at one mean-value k-point, away from Γ, VASP relaxed 15 defect structures with PBEsol, and then, with r²SCAN, the best at each charge that the defect held. A relaxation stops, often at its first step in the second functional, once it is predicted to gain under 4 meV more in the first or 8 meV in the second, and that gain is counted. One that runs out of steps may have up to 50 meV left. The size correction (after Kumagai and Oba) uses a static permittivity of 17 to 45 by axis.", "Each charge's spin was chosen at a k-point that splits degenerate levels, and in PBEsol unless another came close there, so a higher one may be the true one. Only its likeliest places were calculated, so a lower one may have been missed. Only the nearest neighbours are listed, so longer bonds may be left out.", "The remaining notes are on the crystal's structure and ground state.", "The gap in r²SCAN is typically 20 to 30% too narrow, by our tests."], "caution": "Some of these results are doubtful; see the notes after them.", "structure": {"cell": {"a": 3.299, "b": 10.991, "c": 10.884}, "sites": [["Ca", "4c", 0, 0.1122, 0.25], ["Y", "8f", 0, 0.3677, 0.0745], ["O", "4a", 0, 0, 0], ["O", "4c", 0, 0.4673, 0.25], ["O", "8f", 0, 0.2673, 0.6133]], "relaxed_in": "r²SCAN", "starting_structure": "a calculated one from the Materials Project"}, "values": {"host_band_gap_eV": 4.72, "stable_charges": [1, 0, -2], "transition_levels": [{"charges": "+1/0", "above_valence_band_eV": 0.62, "below_conduction_band_eV": 4.1}, {"charges": "0/-2", "above_valence_band_eV": 2.88, "below_conduction_band_eV": 1.84}]}, "ground_state": {"method": "r²SCAN", "program": "our DFT code", "energy_above_hull_meV_per_atom": 74, "magnetic_order": "none"}, "notes_on_the_results": {"notes": ["VASP then ran HSE06 on four of the defect's structures and on the perfect cell, with the atoms held. Those are the states that were stable in r²SCAN or might become so, and the hybrid hasn't tested any other charge. The valence-band top is the perfect cell's highest level, moved by r²SCAN's step from its k-point to the true top, and the gap of 4.7 eV is HSE06's by our DFT code.", "As the Fermi level rises through the gap, the defect's charge goes from +1 to 0, then −2. (+1/0) lies 0.62 eV above the valence-band top and 4.10 eV below the conduction-band bottom. (0/−2) lies 2.88 eV above the valence-band top and 1.84 eV below the conduction-band bottom. It takes more than one electron at once (negative U), and there the charge −1 lies 0.34 eV higher.", "Counting from the valence-band top, the study from r²SCAN's energies, in the same gap, has (+1/0) at 0.86 eV; (0/−2) at 2.76 eV.", "At a charge of −2, it has 4 Y at 2.33 Å, 1 Ca at 2.36 Å and 4 O at 2.40 to 2.47 Å. At a charge of 0, it has 1 O at 1.49 Å. At a charge of +1, with one unpaired electron and 85% of the atoms' spin on three O, it has 1 O at 1.43 Å.", "At a charge of +1, HSE06 leaves a force of 1.5 eV/Å, net of any in the perfect cell, on an atom, so that state might gain up to some tenths of an eV by relaxing.", "HSE06 often makes so wide a gap too narrow, by a few tenths of an eV or, in the widest, by over 2 eV, so levels may lie further from one edge or both than is given, and one just inside the true gap may be missed.", "The remaining notes are on the crystal's structure and ground state.", "Another structure of this formula, one from the Materials Project in space group Fd-3m, lies 17 meV per atom below the crystal."], "on_the_method": {"known_error": "This sort of defect wasn't checked systematically, but donors' levels deeper than 0.1 eV were 0.3 eV from measured ones on average, and anion vacancies' 0.5 eV."}}, "run_times": {"this_property": ["Our DFT code, r²SCAN single point (14 atoms, 81 k-points): 7 s on 4 vCPUs (AMD EPYC).", "Our DFT code, HSE06 single point (14 atoms, 24 k-points): 10 s on 16 vCPUs (AMD EPYC).", "Our DFT code, r²SCAN single point with band energies (14 atoms, 96 k-points, bands at 4 k-points): 7 s on 4 vCPUs (AMD EPYC).", "Our DFT code, r²SCAN DFPT Γ-point phonons, permittivity and Born charges with their ground state (14 atoms, 81 k-points, further k-points of its own for the field's response): 35 s on 16 vCPUs (AMD EPYC).", "pydefect, finite-size charge corrections, 17 runs: 2 to 3 s each on 4 vCPUs (AMD EPYC), summing to 40 s.", "Its runs, timed or not, include those on the perfect crystal, and the semilocal search for the defect's structures."]}}